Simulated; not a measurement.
{"formula": "Cu6Zn2Al", "space_group": "C2/m", "property": "orbital make-up of the electronic states", "method": {"name": "r²SCAN, with Löwdin's projections of the states", "program": "our DFT code", "known_error": "In our tests on 61 crystals, our DFT code and VASP agreed within 0.05 eV on a centre and 1 point on a share nine times in ten, but another choice of orbitals often changes a share by 10 to 60% of itself, and typically moves a centre by 0.1 eV, or by 0.3 for an early metal's d and 0.7 for a metal's p."}, "notes": ["Our DFT code projects the states on free atoms' orbitals, made orthogonal by Löwdin's method, and our own script averages over energy, so counts and shares are approximate.", "A shell's centre is the mean energy of the middle 80% of its filled states, over all its element's atoms, and its marks are the means around their 10% and 90% points. Its count includes its share of the bonds, so a formally empty shell has one too.", "In our tests against measurement (in arXiv:1505.05245 and arXiv:2007.11150), r²SCAN put the d states of Zn and Cd 1.6 to 3.2 eV too high.", "Energies are from the Fermi level, and states are counted down to −12 eV, or −17 for Zn 3d and Al 3p. A shell may have gaps between its marks, so its centre is a mean and needn't be a level. Weight in a distant band can pull a mark far out, and the centre too.", "Densities of states are of both spins, and are converged to about 5%, except beside narrow peaks and in dips. Those at the Fermi level are averaged over about 0.1 eV, so beside a steep edge they take in its tail."], "caution": "Some of these results are doubtful; see the notes after them.", "structure": {"cell": {"a": 7.921, "b": 3.762, "c": 7.653, "beta": 105.49}, "sites": [["Cu", "4i", 0.0037, 0, 0.3358], ["Cu", "4i", 0.3353, 0, 0.1109], ["Cu", "4i", 0.3367, 0, 0.4448], ["Zn", "4i", 0.3254, 0, 0.7671], ["Al", "2a", 0, 0, 0]], "relaxed_in": "r²SCAN", "starting_structure": "a calculated one from the Alexandria database"}, "values": {"filled_shells": {"Cu 3d": {"electrons_per_atom": 9.8, "centre_eV": -3.38, "lower_mark_eV": -4.7, "upper_mark_eV": -2.2}, "Zn 3d": {"electrons_per_atom": 10.0, "centre_eV": -7.85, "lower_mark_eV": -8.1, "upper_mark_eV": -7.2}, "Al 3p": {"electrons_per_atom": 3.1, "centre_eV": -4.18, "lower_mark_eV": -8.3, "upper_mark_eV": -0.7}}, "states_at_the_fermi_level_per_eV_per_atom": 0.26, "mean_states_per_eV_per_atom_in_ranges_from_the_fermi_level": {"−1.5 to 0 eV": 0.32, "−0.3 to 0 eV": 0.28, "0 to 0.3 eV": 0.27, "0 to 1.5 eV": 0.23}, "shares_at_the_fermi_level_percent": {"Cu 3d": 22, "Al 3p": 18, "Zn 3d": 1, "the rest": 60}, "states_at_the_fermi_level_per_eV_per_atom_of_its_element": {"Cu 3d": 0.085, "Zn 3d": 0.009, "Al 3p": 0.43}}, "ground_state": {"method": "r²SCAN", "program": "our DFT code", "energy_above_hull_meV_per_atom": 38, "magnetic_order": "none"}, "notes_on_the_results": {"notes": ["Within 1.5 eV of the Fermi level the density of states, per eV and atom and averaged over about 0.1 eV, is highest (0.44) at the lower end of that range. Within 1.5 eV of the Fermi level it is lowest (0.20) at +1.35 eV.", "The rest of the states lies in shells that aren't named, such as most elements' outer s, or in no orbital, as between the atoms. At the Fermi level it is so large that the named shells are a poor description. Most metals' empty p shells aren't projected on, so their neighbours' counts and shares take in part of that weight."]}, "run_times": {"this_property": ["Our DFT code, r²SCAN single point with density of states (9 atoms, 605 k-points, 3,249-point k-mesh for the density of states): 37 s on 16 vCPUs (AMD EPYC)."]}}